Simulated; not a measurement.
{"formula": "Li20Si3P3S23Cl", "space_group": "Pm", "property": "Bader charges", "method": {"name": "r²SCAN, with Bader's analysis of the density", "program": "our DFT code", "known_error": "In our tests on over 100 crystals, our DFT code's and VASP's mean charges of an element differed by 0.01 e in the median, and by about 0.3 e at most, in perchlorates, where our DFT code's match a calculation with all the electrons."}, "notes": ["Sites are numbered by element in the order of the structure's list, and are given only where an element's atoms differ by 0.05 e or more.", "A Bader charge is not an oxidation state: in a salt it's usually smaller, and in an alloy it also counts how the atoms share the space.", "Our own script averages the atoms' charges, and gives any maximum of the density on a bond between two like atoms of a non-metal or metalloid to those atoms.", "The remaining notes are on the crystal's structure and ground state.", "The gap in r²SCAN is typically 20 to 30% too narrow, by our tests."], "caution": "The crystal's structure or ground state is in some doubt; see the notes after the results.", "values": {"mean_charges_e": {"Li": 0.9, "Si": 2.7, "P": 1.55, "S": -1.3, "Cl": -0.86}, "charges_of_unlike_sites_e": {"Si1": 2.67, "Si2": 2.71, "Si3": 2.73, "S1": -1.51, "S2": -1.58, "S3": -1.59, "S4": -1.59, "S5": -1.58, "S6": -1.05, "S7": -1.05, "S8": -1.01, "S9": -1.06, "S10": -1.05, "S11": -1.06, "S12": -1.06, "S13": -1.07, "S14": -1.09, "S15": -1.58, "S16": -1.53, "S17": -1.51}, "mean_basin_volumes_Å3": {"Li": 3.8, "Si": 5.6, "P": 10.2, "S": 34.7, "Cl": 31.1}}, "structure": {"cell": {"a": 8.766, "b": 8.8, "c": 12.642, "beta": 90.47}, "sites": [["Li", "1a", 0, 0, 0], ["Li", "1a", 0.0287, 0, 0.4769], ["Li", "1b", 0.5194, 0.5, 0.8565], ["Li", "1b", 0.4991, 0.5, 0.3544], ["Li", "2c", 0.2472, 0.2611, 0.417], ["Li", "2c", 0.2731, 0.1802, 0.166], ["Li", "2c", 0.2648, 0.2466, 0.9198], ["Li", "2c", 0.3515, 0.2224, 0.6736], ["Li", "2c", 0.7437, 0.1876, 0.188], ["Li", "2c", 0.7619, 0.2403, 0.7214], ["Li", "2c", 0.7647, 0.2404, 0.9532], ["Li", "2c", 0.7745, 0.2612, 0.4305], ["Si", "1a", 0.0097, 0, 0.237], ["Si", "1a", 0.0248, 0, 0.7517], ["Si", "1a", 0.5148, 0, 0.9262], ["P", "1b", 0.0103, 0.5, 0.4258], ["P", "1b", 0.5073, 0.5, 0.1029], ["P", "1b", 0.5132, 0.5, 0.602], ["S", "1a", 0.202, 0, 0.6433], ["S", "1a", 0.2209, 0, 0.3276], ["S", "1a", 0.3059, 0, 0.0098], ["S", "1a", 0.7013, 0, 0.0329], ["S", "1a", 0.8091, 0, 0.3372], ["S", "1b", 0.1952, 0.5, 0.3285], ["S", "1b", 0.3169, 0.5, 0.0072], ["S", "1b", 0.3255, 0.5, 0.6949], ["S", "1b", 0.7055, 0.5, 0.0175], ["S", "1b", 0.7117, 0.5, 0.6868], ["S", "1b", 0.8146, 0.5, 0.3363], ["S", "2c", 0.0175, 0.3084, 0.519], ["S", "2c", 0.5036, 0.3137, 0.2006], ["S", "2c", 0.5085, 0.3028, 0.5118], ["S", "2c", 0.5261, 0.1989, 0.8311], ["S", "2c", 0.997, 0.2024, 0.8363], ["S", "2c", 1.0058, 0.1997, 0.1448], ["Cl", "1a", 0.8185, 0, 0.6423]], "relaxed_in": "r²SCAN", "starting_structure": "a calculated one from the Materials Project"}, "ground_state": {"method": "r²SCAN", "program": "our DFT code", "energy_above_hull_meV_per_atom": 50, "magnetic_order": "none"}, "notes_on_the_results": {"notes": ["The basins leave out 2% of the cell, where the density is under 0.001 electrons per bohr³.", "The remaining notes are on the crystal's structure and ground state.", "The crystal's relaxation moved far from the starting structure.", "Learned potentials relaxed some other structures of this formula and put them higher, and DFT didn't calculate them, so one may still be lower."]}, "run_times": {"this_property": ["Our DFT code, r²SCAN single point with Bader charges (50 atoms, 36 k-points): 40 s on 16 vCPUs (Intel Xeon)."]}}